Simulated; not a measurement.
{"formula": "SrPdWO6", "space_group": "P312", "property": "second-order optical susceptibility", "method": {"name": "r²SCAN perturbation theory to third order, for the electrons at low frequency with the ions held", "program": "The DFT code, with our own scripts for the figures over directions", "known_error": "In our tests on 17 crystals with gaps over 1.5 eV in r²SCAN, a main entry was typically 15% from the one measured with infrared light and at worst 3 times it, in NaNO₂, and small entries were far rougher."}, "notes": ["The response has local fields but no excitons, and keeps r²SCAN's own gap, which is about 2.0 eV on its k-mesh, though a mesh can miss the band edges.", "d is half of χ⁽²⁾, in Voigt's notation with x along a and z along c. Symmetry, and Kleinman's at low frequency, gives the entries that aren't listed, and all change sign in the inverted crystal.", "A powder's d is Kurtz and Perry's root mean square over orientations, which ignores phase matching. The largest d is a size, without its sign.", "A direction in square brackets is a lattice vector's.", "The values leave out spin–orbit coupling.", "The remaining notes are on the crystal's structure and ground state.", "In our tests on compounds of Rh, Ir, Pd, Pt or Au with oxygen or a halogen, the gap in r²SCAN was typically 30 to 50% narrower than HSE06's, which may itself be too wide."], "structure": {"cell": {"a": 5.215, "c": 5.342}, "sites": [["Sr", "1a", 0, 0, 0], ["Pd", "1d", "1/3", "2/3", 0.5], ["W", "1f", "2/3", "1/3", 0.5], ["O", "6l", 0.3824, 0.0112, 0.702]], "relaxed_in": "r²SCAN", "starting_structure": "a calculated one from the Alexandria database"}, "values": {"powder_d_pm_per_V": 3.77, "largest_d_with_pump_and_harmonic_polarised_alike_pm_per_V": 5.46, "light_polarised_for_that_d": "along [1 −1 0]", "d_pm_per_V": {"d22": 5.46}, "refractive_indices_for_light_polarised": {"across c": 2.472, "along c": 1.815}, "miller_ratio_pm_per_V": 0.052}, "ground_state": {"method": "r²SCAN", "program": "dft", "energy_above_hull_meV_per_atom": 86, "magnetic_order": "none"}, "notes_on_the_results": {"notes": ["Miller's ratio is the powder's d over the cube of the mean linear susceptibility. The run bounds its own numerical error at 0.02 pm/V in an entry of d."]}, "run_times": {"this_property": ["r²SCAN DFPT Raman tensors and χ⁽²⁾ with their ground state (9 atoms, 5×5×5 k-mesh, further k-points of its own for the field's response): 47 s on 16 vCPUs (Intel Xeon)."]}}